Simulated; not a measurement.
{"formula": "WOF3", "space_group": "P2_12_12_1", "property": "band gap and magnetic moments under pressure", "method": {"name": "r²SCAN+U (U = 3 eV on W), from cells of slightly less and more volume with the shape and atoms relaxed, at 0 K", "program": "dft", "known_error": "In our tests of r²SCAN on nine mostly stiff crystals without moments, the gap's dE/d ln V was on average 1.0 eV from the measured one and its dE/dP 7 meV per GPa, though a soft crystal's error per GPa can be many times that, and those tests say nothing of a magnet's slopes."}, "notes": ["The slopes leave out spin–orbit coupling, which can change them.", "The remaining notes are on the crystal's structure and ground state.", "The gap in r²SCAN+U may be too narrow, but a U on Mo or W can also open a gap in a crystal that is really a metal.", "The magnetic orders were compared without spin–orbit coupling, which is strong on W, and can change which is lowest.", "r²SCAN+U can choose the wrong magnetic order, or give one to a crystal that really has none.", "A U can give moments to a compound with one d electron that really has none, as it does the metal SrVO₃, and VO₂, whose ions really pair."], "structure": {"cell": {"a": 5.103, "b": 5.556, "c": 9.226}, "sites": [["W", "4a", 0.1521, 0.1273, 0.1424], ["O", "4a", 0.0152, 0.3785, 0.2418], ["F", "4a", 0.0287, 0.898, 0.7407], ["F", "4a", 0.1714, 0.6447, 0.4978], ["F", "4a", 0.2606, 0.8948, 0.0098]], "relaxed_in": "r²SCAN+U (U = 3 eV on W)", "starting_structure": "a calculated one from the Alexandria database"}, "values": {"gap_slope_with_pressure_meV_per_GPa": -64.8, "gap_slope_with_log_volume_eV": 2.19, "least_direct_gap_slope_with_log_volume_eV": 2.19, "log_moment_slope_with_log_volume": -0.06, "hydrostatic_bulk_modulus_GPa": 33.8}, "ground_state": {"method": "r²SCAN+U", "program": "dft", "energy_above_hull_meV_per_atom": 0, "band_gap_eV": 1.35, "band_gap_with_spin_orbit_eV": 1.32, "magnetic_order": "antiferromagnetic"}, "notes_on_the_results": {"notes": ["With 2% less and more volume (steps of 0.02 in ln V), and the shape and atoms relaxed, in the same magnetic order, the pressure changes by +0.74 and −0.61 GPa, which is a bulk modulus of 33.8 GPa. Each 1% of volume changes a by 0.67%, b by 0.08% and c by 0.25%.", "The r²SCAN+U gap changes by −43 meV when squeezed and by +44 meV when stretched, so dE/d ln V is 2.19 eV and dE/dP is −64.8 meV per GPa.", "The gap stays direct, so the least direct gap has nearly the same slope.", "The integral of the spin density's size, which is 0.23 μB per atom, changes by +0.11% when squeezed and by −0.12% when stretched, so d ln m/d ln V is −0.06."]}, "run_times": {"this_property": ["r²SCAN+U relaxation in a fixed cell, 8 runs (20 atoms, 150 k-points, spin-polarised): from 55 s (4 steps) to 2.0 min (8 steps) on 16 vCPUs (AMD EPYC), summing to 10 min.", "r²SCAN+U single point with band energies, 3 runs (20 atoms, 150 k-points, bands at 43 k-points, spin-polarised): 31 to 36 s each on 16 vCPUs (AMD EPYC), summing to 98 s.", "Together these used 3.2 vCPU-hours."]}}